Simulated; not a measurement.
{"film": "amorphous Al₂O₃", "guest": "Ti", "charge": "0", "method": "Plane-wave PAW DFT in our DFT code, at Γ, in fixed periodic cells with one added atom of the guest. Many starts were proposed by a learned potential, and r²SCAN found every structure here, with a cutoff of 330 eV, coarse grids and a held total spin. Energies are single points at those structures, with a free spin and the program's search for lower electronic states, in r²SCAN, r²SCAN+rVV10 and PBEsol at 570 eV, and in HSE06 and DD-PBE0 at 510 eV. (The cutoffs are smooth, and the program's warnings quote their upper ends, 10% higher.) Another method may prefer another site, spin or path than r²SCAN's. DD-PBE0 is PBE0 with 1/ε∞ of exact exchange, here 0.36. A full shell with a wide gap was tested for a magnetic state only in r²SCAN. There is no spin–orbit coupling, and no thermal or zero-point term. A cell's highest filled and lowest empty Kohn–Sham levels are given where they lie at the guest, shifted for its images, which can put them outside the gap.", "cells": "The film is modelled by 6 periodic cells, with no surface, which were chosen from 8 for a low energy and a wide gap. First the learned potential PET-MAD-S 1.6 quenched them from the melt at a median rate of about 60 K/ps, with springs to keep hot anions from pairing. r²SCAN, in an earlier build of our DFT code, then aged each by keeping whichever of over 100 local disturbances lowered it, and r²SCAN+rVV10 relaxed it to zero stress. This record uses 4 of them.", "check_against_measurements": "This film and charge haven't been checked. In the method's main check, which it missed, singly charged ions' barriers in SiO₂ and As₂Se₃ were about a quarter too low. Six looser comparisons were from 56% too low to 31% too high, and four disputed or doubtful measurements were missed by factors of 2 to 9.", "known_errors": "Cells' barriers scatter by a median 21% of their mean. A missed chain leaves a barrier too high, and a missed site too low. Searched twice as hard from another seed, 11 barriers under 2.8 eV moved by a mean of 7% (37% at worst). Higher ones are usually too high: 11 moved by a mean of 12% (39% at worst), mostly downwards. The RPA, at r²SCAN's structures, differed from 113 full shells' barriers by a mean of 4%, and VASP's r²SCAN from 14 barriers by 1%. In cells four times as large, 9 barriers at charge +1 moved by a mean of 1.4%, and 3 other saddles weren't found again. Real films have rarer and deeper traps, and other defects, than a few small cells do.", "film_alone": {"atoms_in_a_cell": {"Al": 44, "O": 66}, "density_g_per_cm3": 3.18, "r²SCAN_permittivity_at_Γ_as_a_median_of_three_cells": {"static": 7.99, "optical": 2.79}, "gap_at_Γ_eV": {"r²SCAN": 4.46, "r²SCAN+rVV10": 4.38, "PBEsol": 3.7, "HSE06": 5.53, "DD-PBE0": 7.41}}, "definitions": "A cell's barrier is the highest top on the lowest chain of hops found that takes the guest from its lowest site to a site at least 10 Å away, and counts from the lowest site. The search, in r²SCAN, pulled the guest from the low sites in many directions, ran elastic bands between some of them, converged the saddles that mattered, and relaxed to both sides of each. The other methods were run only at the first site and r²SCAN's one or two highest tops, so they can miss their own highest. It's that atom's own barrier, with no field and no other defect. The charge is the whole cell's, and the barrier has no correction for its images. The film's strain energy is that of its atoms as they stand, with the guest taken away, over the untouched film. Its lasting change compares the last site with the first, each emptied and relaxed. Two of the film's atoms count as bonded up to 0.33 Å over their covalent radii's sum, unless both are Si, Ge, B or P and they share two or more N, O or C neighbours. A bond is listed as broken or made only if their distance also changes by over 0.5 Å, and a metal's contacts with metals, Si or Ge aren't listed.", "this_charge's_mean_energy_over_the_stablest_at_mid-gap_eV": {"r²SCAN": 3.46, "HSE06": 4.55}, "methods_spread_percent_of_r²SCAN's": 7, "methods_agree_on_the_cells'_order": true, "rates": {"about": "log₁₀ of the rate a second of such a move, from each method's mean barrier, with an assumed prefactor of 10¹³ a second, no field, and the film and the charge unchanged. An error of 0.2 eV is 1.5 powers of ten at 400 °C.", "100 °C": {"r²SCAN": -28.9, "r²SCAN+rVV10": -28.7, "PBEsol": -26.6, "HSE06": -28.6, "DD-PBE0": -29.5, "r²SCAN's_slowest_and_fastest_cells": [-36.1, -18.4]}, "400 °C": {"r²SCAN": -10.2, "r²SCAN+rVV10": -10.1, "PBEsol": -8.9, "HSE06": -10.1, "DD-PBE0": -10.6, "r²SCAN's_slowest_and_fastest_cells": [-14.2, -4.4]}}, "by_cell": {"cell 1": {"search": "13 paths that a learned potential proposed, 214 pulls and 17 bands met 143 sites and 49 converged saddles, in 10,555 force calls, of which the last 5,082 gained little or nothing.", "r²SCAN": {"lowest_site": {"film's_bonds_changed": {"broken": {"Al–O": 3}, "made": {"Al–O": 1}}, "neighbours_Å": "O 2.07, O 2.17, O 2.21, O 2.24, O 2.27, O 2.52, O 2.74", "guest's_Bader_charge_e": 1.56, "cell's_moment_μB": 2.0, "guest's_Hirshfeld_moment_μB": 1.62, "highest_filled_level": {"over_the_film's_valence_edge_eV": 3.89, "share_on_the_guest": 0.82}, "film's_strain_energy_eV": 8.61}, "highest_top": {"distance_from_the_lowest_site_Å": 5.3, "film's_bonds_changed_since_then": {"broken": {"Al–O": 1}, "made": {"Al–O": 3}}, "guest's_Bader_charge_e": 0.49, "cell's_moment_μB": 2.0, "guest's_Hirshfeld_moment_μB": 1.58, "highest_filled_level": {"over_the_film's_valence_edge_eV": 3.88, "share_on_the_guest": 0.7}, "film's_strain_energy_eV": 4.11}, "hops": [{"top_eV": 1.43, "neighbours_at_the_top_Å": "O 1.97, O 2.04, O 2.15, O 2.15, O 2.79, O 2.81", "next_site_eV": 0.99, "neighbours_there_Å": "O 2.07, O 2.15, O 2.20, O 2.26, O 2.29, O 2.29, O 2.42", "guest_moves_Å": 2.3, "film's_largest_move_Å": 0.8, "lesser_sites_passed": 1}, {"top_eV": 1.89, "next_site_eV": 0.26, "guest_moves_Å": 0.2, "film's_largest_move_Å": 2.1}, {"top_eV": 3.41, "next_site_eV": 0.64, "neighbours_there_Å": "O 2.15, O 2.15, O 2.26, O 2.31, O 2.35, Al 2.58, O 2.77, Al 3.01", "guest_moves_Å": 5.7, "film's_largest_move_Å": 1.2, "lesser_sites_passed": 2}, {"top_eV": 2.4, "neighbours_at_the_top_Å": "O 2.02, O 2.13, O 2.22, O 2.30, O 2.37, Al 2.48, Al 2.48", "next_site_eV": 1.76, "neighbours_there_Å": "O 2.08, O 2.10, O 2.13, O 2.40, Al 2.50, O 2.60", "guest_moves_Å": 1.9, "film's_largest_move_Å": 1.1, "lesser_sites_passed": 1}, {"top_eV": 3.01, "neighbours_at_the_top_Å": "O 1.99, O 2.07, O 2.10, O 2.38, Al 2.40, O 2.49, Al 2.72, Al 2.73", "next_site_eV": 1.3, "neighbours_there_Å": "O 1.97, O 1.97, O 2.04, O 2.20, O 2.33", "guest_moves_Å": 1.8, "film's_largest_move_Å": 1.1}, {"top_eV": 1.97, "top_is": "a site with next to no barrier beside it", "next_site_eV": 1.97, "guest_moves_Å": 0.9, "film's_largest_move_Å": 0.5}], "film's_bonds_changed_at_the_end": {"broken": {"Al–O": 6}, "made": {"Al–O": 8}}, "lasting_change_in_the_film_eV": 1.39}}, "cell 3": {"search": "16 paths that a learned potential proposed, 671 pulls and 28 bands met 253 sites and 81 converged saddles, in 25,161 force calls, of which the last 5,126 gained little or nothing. It had gone on from a lower site that was found after it first ended.", "r²SCAN": {"lowest_site": {"film's_bonds_changed": {"broken": {"Al–O": 15}, "made": {"Al–O": 24}}, "guest's_Bader_charge_e": 1.43, "cell's_moment_μB": 2.0, "guest's_Hirshfeld_moment_μB": 1.51, "highest_filled_level": {"over_the_film's_valence_edge_eV": 3.95, "share_on_the_guest": 0.76}, "film's_strain_energy_eV": 6.23}, "highest_top": {"distance_from_the_lowest_site_Å": 5.7, "film's_bonds_changed_since_then": {"broken": {"Al–O": 12}, "made": {"Al–O": 7}}, "cell's_moment_μB": 2.0, "guest's_Hirshfeld_moment_μB": 1.57, "highest_filled_level": {"over_the_film's_valence_edge_eV": 3.34, "share_on_the_guest": 0.6}, "film's_strain_energy_eV": 8.14}, "hops": [{"top_eV": 2.86, "neighbours_at_the_top_Å": "O 1.97, O 2.06, O 2.38, O 2.39, Al 2.42, O 2.43", "next_site_eV": 2.16, "neighbours_there_Å": "O 1.95, O 2.02, O 2.07, O 2.30, O 2.34", "guest_moves_Å": 2.5, "film's_largest_move_Å": 0.7}, {"top_eV": 3.38, "neighbours_at_the_top_Å": "O 1.88, O 1.89, O 2.04, O 2.75, O 2.81", "next_site_eV": 1.8, "neighbours_there_Å": "O 2.03, O 2.06, O 2.13, O 2.21, O 2.39, O 2.40, Al 2.73", "guest_moves_Å": 2.6, "film's_largest_move_Å": 0.7}, {"top_eV": 3.64, "next_site_eV": 2.11, "neighbours_there_Å": "O 2.08, O 2.15, O 2.18, O 2.18, O 2.23, O 2.45, O 2.48", "guest_moves_Å": 3.4, "film's_largest_move_Å": 1.3, "lesser_sites_passed": 4}, {"neighbours_at_the_top_Å": "O 2.00, O 2.02, O 2.15, O 2.60, O 2.64, O 2.67, O 2.76", "next_site_eV": 1.58, "neighbours_there_Å": "O 2.10, O 2.16, O 2.16, O 2.21, O 2.27, O 2.36, O 2.52", "guest_moves_Å": 0.1, "film's_largest_move_Å": 1.2, "lesser_sites_passed": 2}, {"top_eV": 3.08, "next_site_eV": 0.84, "neighbours_there_Å": "O 2.14, O 2.17, O 2.18, O 2.24, O 2.25, O 2.37, O 2.54", "guest_moves_Å": 3.6, "film's_largest_move_Å": 1.1, "lesser_sites_passed": 3}], "film's_bonds_changed_at_the_end": {"broken": {"Al–O": 16}, "made": {"Al–O": 13}}, "lasting_change_in_the_film_eV": 0.37}}}, "doubts": ["Some of these results are doubtful; see the notes after them."], "notes_on_the_results": {"doubts": ["At the lowest site in cell 1, in r²SCAN, r²SCAN+rVV10 and PBEsol, an electron lies in the film, away from the guest.", "In cell 1 the guest leaves the film damaged, so a lower way probably exists, which may be a collective one.", "In cell 2 the guest leaves the film damaged, so a lower way probably exists, which may be a collective one.", "At the lowest site in cell 3, in r²SCAN, r²SCAN+rVV10, PBEsol and HSE06, an electron lies in the film, away from the guest.", "At the highest top in cell 3, in r²SCAN, r²SCAN+rVV10, PBEsol, HSE06 and DD-PBE0, an electron lies in the film, away from the guest.", "The search in cell 4 was still finding lower chains or sites near its end."]}, "run_times": ["further relaxations at one charge, in r²SCAN at the searches' cutoff, in our DFT code, 4 runs (111 atoms): 111 to 146 s each on one H100.", "a stretch of the search for hops, in r²SCAN at the searches' cutoff, in our DFT code, 12 runs (111 atoms): 674 to 2,985 s each on one H100.", "searches for saddles and their ends with a learned potential, and not DFT, 10 runs (111 atoms): 293 to 591 s each on one shared H100.", "saddles from proposed paths, in r²SCAN at the searches' cutoff, in our DFT code, 5 runs (111 atoms): 178 to 558 s each on one H100.", "bands that could complete a lower chain, in r²SCAN at the searches' cutoff, in our DFT code, 7 runs (111 atoms): 64 to 146 s each on one H100.", "single points in r²SCAN, with the search for lower states, in our DFT code, 17 runs (110 to 111 atoms): 45 to 777 s each on 8 vCPUs (AMD EPYC 9755).", "single points in r²SCAN, then r²SCAN+rVV10, then PBEsol, with the search for lower states, in our DFT code, 8 runs (111 atoms): 164 to 364 s each on 8 vCPUs (AMD EPYC 9755).", "single points in HSE06, then DD-PBE0, with the search for lower states, in our DFT code, 8 runs (111 atoms): 25 to 48 s each on one H100.", "relaxations of the film with the guest taken out, in r²SCAN at the searches' cutoff, in our DFT code, 5 runs (110 atoms): 124 to 365 s each on 4 vCPUs (AMD EPYC 9755)."]}